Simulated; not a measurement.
{"formula": "KH2PO4", "space_group": "P2_1", "property": "Bader charges", "method": {"name": "r²SCAN, with Bader's analysis of the density", "program": "our DFT code", "known_error": "In our tests on over 100 crystals, our DFT code's and VASP's mean charges of an element differed by 0.01 e in the median, and by about 0.3 e at most, in perchlorates, where our DFT code's match a calculation with all the electrons."}, "notes": ["Sites are numbered by element in the order of the structure's list, and are given only where an element's atoms differ by 0.05 e or more.", "A Bader charge is not an oxidation state: in a salt it's usually smaller, and in an alloy it also counts how the atoms share the space.", "Our own script averages the atoms' charges, and gives any maximum of the density on a bond between two like atoms of a non-metal or metalloid to those atoms.", "The remaining notes are on the crystal's structure and ground state.", "The gap in r²SCAN is typically 20 to 30% too narrow, by our tests."], "values": {"mean_charges_e": {"K": 0.9, "H": 0.66, "P": 3.86, "O": -1.52}, "charges_of_unlike_sites_e": {"O1": -1.49, "O2": -1.54, "O3": -1.51, "O4": -1.54, "O5": -1.48, "O6": -1.55, "O7": -1.48, "O8": -1.57, "O9": -1.5, "O10": -1.5, "O11": -1.57, "O12": -1.55, "O13": -1.48, "O14": -1.55, "O15": -1.5, "O16": -1.55}, "mean_basin_volumes_Å3": {"K": 19.8, "H": 1.3, "P": 2.9, "O": 17.8}}, "structure": {"cell": {"a": 7.102, "b": 14.664, "c": 7.46, "beta": 92.23}, "sites": [["K", "2a", 0.0731, 0, 0.3589], ["K", "2a", 0.2028, 0.4692, 0.1242], ["K", "2a", 0.3408, 0.2729, 0.7829], ["K", "2a", 0.3715, 0.7629, 0.729], ["H", "2a", 0.0244, 0.8125, 0.4563], ["H", "2a", 0.0248, 0.6704, 0.9377], ["H", "2a", 0.071, 0.0968, 0.7656], ["H", "2a", 0.2362, 0.862, 0.0639], ["H", "2a", 0.3, 0.6091, 0.4382], ["H", "2a", 0.3282, 0.1555, 0.3939], ["H", "2a", 0.4227, 0.0887, 0.0855], ["H", "2a", 0.4445, 0.9414, 0.5824], ["P", "2a", 0.1248, 0.2511, 0.2728], ["P", "2a", 0.177, 0.7413, 0.2366], ["P", "2a", 0.2908, 0.0049, 0.8732], ["P", "2a", 0.4109, 0.5078, 0.6388], ["O", "2a", 0.0084, 0.6712, 0.8026], ["O", "2a", 0.0034, 0.3228, 0.3585], ["O", "2a", 0.0383, 0.8125, 0.316], ["O", "2a", 0.0656, 0.6642, 0.145], ["O", "2a", 0.1552, 0.0468, 0.721], ["O", "2a", 0.1799, 0.9601, 0.0183], ["O", "2a", 0.2383, 0.2032, 0.4355], ["O", "2a", 0.2528, 0.2842, 0.1327], ["O", "2a", 0.2767, 0.5437, 0.4787], ["O", "2a", 0.279, 0.7959, 0.0858], ["O", "2a", 0.297, 0.464, 0.7788], ["O", "2a", 0.3203, 0.708, 0.3762], ["O", "2a", 0.3996, 0.0912, 0.9516], ["O", "2a", 0.4241, 0.9423, 0.7805], ["O", "2a", 0.4612, 0.9326, 0.4478], ["O", "2a", 0.4646, 0.0873, 0.2957]], "relaxed_in": "r²SCAN", "starting_structure": "a measured one, of the deuterated compound, from the Crystallography Open Database"}, "ground_state": {"method": "r²SCAN", "program": "our DFT code", "energy_above_hull_meV_per_atom": 0, "magnetic_order": "none"}, "run_times": {"this_property": ["Our DFT code, r²SCAN single point with Bader charges (64 atoms, 48 k-points): 74 s on 16 vCPUs (Intel Xeon)."]}}